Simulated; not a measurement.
{"formula": "MgRu3B4", "space_group": "Cmcm", "property": "relaxed structure and formation energy", "method": {"name": "r²SCAN", "program": "dft", "known_error": "On alloys and other crystals with few anions or none in our tests, it missed measured formation enthalpies by 0.05 eV per atom and volumes by 1.5% on average. Its competing phases and elements may have used any of our builds. Put on one zero, their energies agreed within 0.13 meV per atom in nine of ten, but about one magnetic run in fifty ended in another state."}, "notes": ["A learned potential took the relaxation's first steps, and DFT finished it. No distortion of lower symmetry was looked for, except any that an order of spins or orbitals brings, so the crystal may be unstable against one.", "The hull is built from a list of measured and predicted phases of these elements, in the same method. Most of those were relaxed by a learned potential and then loosely by DFT, which in a few left the potential's cell as it was.", "In our tests the cohesive energies of 22 transition metals missed by 0.4 eV per atom on average, and a compound carries its elements' errors in proportion.", "The states at the Fermi level are averaged over about 0.1 eV.", "A label such as Ru1 counts that element's sites, in the structure's order.", "The formation energy is relative to hcp Mg, hcp Ru and α-rhombohedral B.", "Our list of phases has no other structure of this formula, so none was compared."], "values": {"formation_energy_eV_per_atom": -0.338, "energy_above_hull_meV_per_atom": 17, "cohesive_energy_eV_per_atom": 6.01, "band_gap_eV": 0.0, "states_at_fermi_level_per_eV_per_atom": 0.37, "unenhanced_sommerfeld_coefficient_mJ_per_K2_per_mol_of_atoms": 0.88, "density_g_per_cm3": 7.47, "volume_Å3_per_atom": 10.31, "magnetic_order": "none", "dimensions_of_bonding": 3, "is_polar": false, "nearest_neighbours_Å": {"B–B": 1.97, "Ru–B": 2.15, "Mg–B": 2.64}, "neighbours": {"Mg": "6 B (4 at 2.64 and 2 at 2.82 Å), 8 Ru (4 at 2.83 and 4 at 2.92 Å) and 2 Mg at 2.89 Å [2 more B at 3.05 Å]", "Ru1": "6 B (2 at 2.15, 2 at 2.17 and 2 at 2.21 Å), 4 Mg at 2.83 Å and 4 Ru (2 at 2.89 and 2 at 2.90 Å)", "Ru2": "6 B at 2.16 to 2.21 Å, 6 Ru at 2.77 to 2.90 Å and 2 Mg at 2.92 Å", "B1": "6 Ru (4 at 2.18 and 2 at 2.21 Å) and 2 Mg at 2.82 Å", "B2": "4 B at 1.97 Å and 4 Ru (2 at 2.17 and 2 at 2.21 Å)", "B3": "2 B at 1.97 Å, 4 Ru (1 at 2.15, 1 at 2.16 and 2 at 2.20 Å) and 2 Mg at 2.64 Å"}, "lowest_mixture_of_other_formulas": [{"formula": "Mg2Ru5B4", "space_group": "Pbam", "share_of_atoms": 0.473, "formation_energy_eV_per_atom": -0.385, "structure_is_from": "the Materials Project"}, {"formula": "Ru2B3", "space_group": "P6_3/mmc", "share_of_atoms": 0.352, "formation_energy_eV_per_atom": -0.357, "structure_is_from": "the Materials Project"}, {"formula": "Mg2RuB6", "space_group": "Pbam", "share_of_atoms": 0.176, "formation_energy_eV_per_atom": -0.272, "structure_is_from": "OQMD"}], "energy_above_that_mixture_meV_per_atom": 17}, "structure": {"cell": {"a": 2.893, "b": 11.776, "c": 9.685}, "sites": [["Mg", "4a", 0, 0, 0], ["Ru", "4c", 0, 0.4801, 0.25], ["Ru", "8f", 0, 0.3032, 0.6069], ["B", "4c", 0, 0.1226, 0.25], ["B", "4c", 0, 0.843, 0.25], ["B", "8f", 0, 0.3369, 0.1118]], "relaxed_in": "r²SCAN", "before_relaxation": {"source": "a guess, made by putting other elements into another crystal's structure, and relaxing or resizing it with learned potentials", "space_group": "Cmcm", "cell": {"a": 2.894, "b": 11.721, "c": 9.687}, "sites": [["Mg", "4a", 0, 0, 0], ["Ru", "4c", 0, 0.4829, 0.25], ["Ru", "8f", 0, 0.3007, 0.6075], ["B", "4c", 0, 0.1246, 0.25], ["B", "4c", 0, 0.8448, 0.25], ["B", "8f", 0, 0.3381, 0.112]]}}, "notes_on_the_results": {"notes": ["The relaxed crystal is itself among the listed phases, one built by analogy with a form of MgOs₃B₄.", "No lower state came from starting with parallel or opposed spins."]}, "run_times": {"relaxation_and_ground_state": ["The learned potential PET-MAD, first guess at the structure, which DFT may not use (16 atoms): 12 s on 4 vCPUs (Intel Xeon).", "r²SCAN single point, 8 runs (16 atoms): from 11 s (192 k-points, light settings) to 32 s (180 k-points, spin-polarised, light settings) on 4 vCPUs (AMD EPYC), summing to 2.8 min.", "r²SCAN single point, 4 runs: from 8 s (16 atoms, 180 k-points, spin-polarised, light settings) to 21 s (32 atoms, 96 k-points, spin-polarised, light settings) on 16 vCPUs (AMD EPYC), summing to 57 s.", "r²SCAN relaxation (16 atoms, 240 k-points, 6 steps): 11 s on 16 vCPUs (AMD EPYC).", "r²SCAN single point with band energies (16 atoms, 324 k-points, bands at 274 k-points): 15 s on 16 vCPUs (AMD EPYC).", "Together these used 34 vCPU-minutes."]}}